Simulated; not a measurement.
{"formula": "Eu2Cu6P5", "space_group": "I4/mmm", "property": "Mössbauer parameters", "of": {"nucleus": "151Eu"}, "method": {"name": "r²SCAN", "program": "dft", "known_error": "In our tests its isomer shifts missed 26 measured ones by 1.3 mm/s on average, of a range of 14."}, "notes": ["The parameters are for atoms at rest. Velocities are for the γ ray of 21.54 keV. The coupling is eQVzz, for the ground level's tabulated quadrupole moment Q of +903 mb (Stone, IAEA, INDC(NDS)-0833, 2021).", "The isomer shift is against EuF₃, from the density at the nucleus by a straight line that is fitted to the measured shifts of 26 sites. It spreads the shifts of Eu(II) about half as widely again as they are measured. For Eu(III) it has held only in oxides and a fluoride. Beside Cl and Br, r²SCAN left that ion partly divalent, and its shift 4 mm/s too low. We haven't compared this nucleus's calculated couplings with measured ones.", "Spin–orbit coupling is left out, which can move the gradients at and beside Eu. In our tests it moved some heavy elements' by next to nothing, and Bi's in Bi₂Se₃ by over half.", "The gradients are those of the magnetic state, whose order, uneven filling of the orbitals or slight distortion can give a site a gradient or an asymmetry that the structure's symmetry forbids.", "In a metal, Eu that is really trivalent or of intermediate valence can come out too nearly divalent, with a shift that is several mm/s too low.", "The remaining notes are on the crystal's structure and ground state.", "r²SCAN puts Eu's filled 4f levels too high, which narrows the gap of a compound of divalent Eu or closes it, and its volume can be 5% too small. It also binds trivalent Eu too weakly, by about 0.6 eV for each Eu atom beyond its usual error, in our test against measurement.", "r²SCAN can choose the wrong magnetic order in a metal."], "caution": "Some of these results are doubtful; see the notes after them.", "values": {"sites": {"Eu": {"isomer_shift_mm_per_s": -9.4, "quadrupole_coupling_mm_per_s": 0.6, "Vzz_1e21_V_per_m2": 0.48, "asymmetry": 0, "Vzz_axis": "along c"}}}, "structure": {"cell": {"a": 4.02, "c": 24.631}, "sites": [["Eu", "4e", 0, 0, 0.1487], ["Cu", "4d", 0, 0.5, 0.25], ["Cu", "8g", 0, 0.5, 0.0523], ["P", "2a", 0, 0, 0], ["P", "4e", 0, 0, 0.302], ["P", "4e", 0, 0, 0.3953]], "relaxed_in": "r²SCAN", "starting_structure": "a measured one from the Crystallography Open Database"}, "ground_state": {"method": "r²SCAN", "program": "dft", "energy_above_hull_meV_per_atom": 0, "magnetic_order": "ferromagnetic", "kind_of_order_is_decided_in_this_method": false}, "notes_on_the_results": {"notes": ["At Eu, a coarser mesh of k-points changes the quadrupole coupling by 0.04 mm/s.", "No hyperfine field is given, since in our tests at Eu and Gd its contact part was 3 to 8 times the whole measured field.", "The remaining notes are on the crystal's structure and ground state.", "The magnetic order is undecided, since the lowest states are too close to rank with confidence."]}, "run_times": {"this_property": ["r²SCAN single point with electric field gradients, 2 runs (13 atoms, spin-polarised): 44 s (576 k-points) and 60 s (1,024 k-points) on 16 vCPUs (AMD EPYC)."]}}